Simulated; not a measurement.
{"formula": "Cd2ZnSe2S", "space_group": "Cmc2_1", "property": "doping limits", "method": {"name": "r²SCAN+rVV10 supercells of the charged native defects, at one k-point, corrected for their size, and set against HSE06's band edges", "program": "VASP 6.6.1, with our DFT code for the band edges and the permittivity, and pydefect 0.10.1 for the correction", "known_error": "Where two crystals' limits differed by 0.75 eV or more, the one with the lower value had reached the higher measured carrier density in 26 of 26 p-type pairs, mostly against three oxides, and 36 of 47 n-type ones, and in wide gaps the limits can be too hopeful by 0.7 eV or more."}, "notes": ["The limits are from vacancies of Cd, Zn, Se and S; interstitial Cd, Zn, Se and S; the antisites S on Cd, S on Zn, Se on Cd, Se on Zn, Cd on S, Cd on Se, Zn on S and Zn on Se. Net charges are in brackets, with any spin. With its electrons paired, each is taken at its usual charges, or, if it has none, at growing charges of both signs, up to one that is too great for it, and beyond 4 only as far as its ions' full charges lead. Unpaired electrons are tried where one of those states has a level for them. A listed state needn't be the defect's stable one anywhere in the gap, and at a high charge may include carriers that the host traps beside it. The supercell has 48 atoms, and its images lie 9.8 Å apart. There, at one mean-value k-point, away from Γ, VASP relaxed 88 defect structures with PBEsol, and then, with r²SCAN+rVV10, each defect's best at each charge that it held. A relaxation stops, often at its first step in the second functional, once it is predicted to gain under 4 meV more in the first or 8 meV in the second, and that gain is counted. One that runs out of steps may have up to 50 meV left. The size correction (after Kumagai and Oba) uses a static permittivity of 9.2 to 9.8 by axis.", "A limit is the Fermi level at which the first of these native defects costs nothing, and says nothing of whether a dopant dissolves or is shallow.", "The remaining notes are on the crystal's structure and ground state.", "The gap in r²SCAN+rVV10 is typically 20 to 30% too narrow, by our tests."], "values": {"host_band_gap_eV": 2.03, "p_type_limit_above_valence_band_eV": -0.25, "n_type_limit_below_conduction_band_eV": -0.55, "growth_for_these_limits": "the best for each doping"}, "structure": {"cell": {"a": 12.505, "b": 7.166, "c": 6.708}, "sites": [["Cd", "8b", 0.1588, 0.1754, 0], ["Zn", "4a", 0, 0.3515, 0.4833], ["Se", "8b", 0.1557, 0.1793, 0.6059], ["S", "4a", 0, 0.3563, 0.1348]], "relaxed_in": "r²SCAN+rVV10", "starting_structure": "a calculated one from the Alexandria database"}, "ground_state": {"method": "r²SCAN+rVV10", "program": "our DFT code", "energy_above_hull_meV_per_atom": 22, "magnetic_order": "none"}, "notes_on_the_results": {"notes": ["Aligned by the mean electrostatic potential, HSE06's valence-band top lies 0.32 eV below r²SCAN+rVV10's, and its conduction-band bottom 0.25 eV above r²SCAN+rVV10's, whose gap is 1.46 eV with the supercell's settings. The chemical potentials are bounded by the crystal's competing phases, calculated in our DFT code with r²SCAN+rVV10 at 0 K. Any lower form of its own formula is ignored. These energies put the crystal 22 meV per atom above its competing phases of other formulas, which is within the functional's error, so it is taken as level with them, which narrows the chemical potentials' range or fixes them.", "p-type limit: −0.25 eV, counted from the valence-band top into the gap, and so inside the band. Only with the Fermi level there would interstitial Cd (2+) cost nothing. By HSE06's edges that is too near the edge to tell whether p-type doping is hindered. This is with chemical potentials, counted from the elements at 0 K, of −1.45 eV for Cd, −1.83 eV for Zn, 0.00 eV for Se and −0.12 eV for S, in equilibrium with elemental Se, solid CdSe from the Materials Project, solid ZnS from the Materials Project and solid CdS from the Materials Project.", "In that growth, with the Fermi level at the valence-band top, the formation energies, in the order in which the donors would pin it, are 0.50 eV for interstitial Cd (2+), 0.77 eV for Se on Cd (2+), 0.80 eV for Se on Zn (2+), 0.93 eV for interstitial Zn (2+), 1.04 eV for the Se vacancy (2+), 1.26 eV for the S vacancy (2+), 1.49 eV for S on Zn (2+), 1.53 eV for S on Cd (2+), 3.09 eV for Cd on S (4+), 3.28 eV for Zn on S (4+), 0.96 eV for Se on Cd (+, spin 1/2), 3.95 eV for Cd on Se (4+), 3.12 eV for Cd on S (3+, spin 1/2), 3.23 eV for Cd on Se (3+, spin 1/2), 1.10 eV for Se on Zn (+, spin 1/2), 2.57 eV for Cd on Se (2+), 3.88 eV for Zn on S (3+, spin 1/2), 2.60 eV for Cd on S (2+), 1.62 eV for S on Cd (+, spin 1/2), 1.65 eV for S on Zn (+, spin 1/2), 3.47 eV for Zn on Se (2+), 3.49 eV for Zn on S (2+), 2.12 eV for interstitial Cd (+, spin 1/2), 2.36 eV for interstitial Zn (+, spin 1/2), 4.00 eV for Cd on S (+, spin 1/2), 4.03 eV for Cd on Se (+, spin 1/2), 4.62 eV for Zn on S (+, spin 1/2) and 4.70 eV for Zn on Se (+, spin 1/2). Where a defect costs more at a greater charge, by these energies it never takes that charge with the Fermi level in the gap. Interstitial Cd (2+) has 1 S at 2.70 Å, 4 Se at 2.73 to 2.91 Å, 1 Zn at 2.86 Å and 2 Cd at 3.01 Å.", "n-type limit: −0.55 eV, counted from the conduction-band bottom into the gap, and so inside the band. Only with the Fermi level there would the Cd vacancy (2−) and the Zn vacancy (2−) cost nothing. This is with chemical potentials, counted from the elements at 0 K, of 0.00 eV for Cd, −0.27 eV for Zn, −1.45 eV for Se and −1.68 eV for S, in equilibrium with elemental Cd, solid CdSe from the Materials Project and solid ZnS from the Materials Project.", "In that growth, with the Fermi level at the conduction-band bottom, the formation energies, in the order in which the acceptors would pin it, are 1.10 eV for the Cd vacancy (2−), 1.10 eV for the Zn vacancy (2−), 2.12 eV for the S vacancy (2−), 2.31 eV for the Se vacancy (2−), 6.23 eV for Zn on Se (4−), 6.34 eV for Cd on S (4−), 4.82 eV for Zn on Se (3−, spin 1/2), 5.00 eV for Zn on S (3−, spin 1/2), 6.71 eV for Zn on S (4−), 5.04 eV for Cd on S (3−, spin 1/2), 3.40 eV for Cd on S (2−), 3.42 eV for Zn on S (2−), 3.43 eV for interstitial S (2−), 1.78 eV for the S vacancy (−, spin 1/2), 3.61 eV for Cd on Se (2−), 3.65 eV for Zn on Se (2−), 1.87 eV for the Se vacancy (−, spin 1/2), 3.77 eV for interstitial Se (2−), 2.58 eV for the Zn vacancy (−, spin 1/2), 2.63 eV for the Cd vacancy (−, spin 1/2), 2.75 eV for Cd on S (−, spin 1/2), 2.87 eV for Zn on S (−, spin 1/2), 3.05 eV for Cd on Se (−, spin 1/2), 3.13 eV for Zn on Se (−, spin 1/2), 3.85 eV for interstitial S (−, spin 1/2) and 4.04 eV for interstitial Se (−, spin 1/2). Where a defect costs more at a greater charge, by these energies it never takes that charge with the Fermi level in the gap. Around the Cd vacancy (2−), its nearest S (at first 2.54 Å away) moves about 0.1 Å inwards, and its 3 nearest Se (at first 2.64 Å away) move about 0.25 Å inwards.", "S on Cd (4+), S on Cd (3+), S on Zn (4+), S on Zn (3+), Se on Cd (4+), Se on Cd (3+), Se on Zn (4+), Se on Zn (3+), Zn on Se (4+) and Zn on Se (3+) are left out, since each doesn't hold that charge here, and takes electrons from the valence band or from distant atoms. Cd on Se (4−) and Cd on Se (3−) are left out, since each doesn't hold that charge here, and gives electrons to the conduction band or to distant atoms. Whether a defect holds a charge was tested only in PBEsol or r²SCAN, so a state that is left out might be held with the Fermi level between r²SCAN's band edge and HSE06's. Both limits lie beyond r²SCAN's own band edges, so such a state could pin the Fermi level sooner. A hole or an electron in a wide orbital that is made of a band's own states is taken to move with that band's edge from r²SCAN to HSE06. The formation energies above include that change, which is 0.32 eV for the Cd vacancy (−, spin 1/2), 0.32 eV for the Zn vacancy (−, spin 1/2), 0.25 eV for Cd on S (3−, spin 1/2), 0.49 eV for Zn on S (4−) and 0.25 eV for Zn on S (3−, spin 1/2)."]}, "run_times": {"this_property": ["Our DFT code, r²SCAN single point, 2 runs (12 atoms): 9 s (36 k-points) and 20 s (128 k-points) on 4 vCPUs (AMD EPYC).", "Our DFT code, r²SCAN single point with band energies, 3 runs (12 atoms, 36 k-points): from 10 s (bands at 4 k-points) to 27 s (bands at 57 k-points) on 4 vCPUs (AMD EPYC), summing to 47 s.", "Our DFT code, HSE06 single point (12 atoms, 36 k-points): 69 s on 16 vCPUs (AMD EPYC).", "Our DFT code, r²SCAN single point with band energies (12 atoms, 64 k-points, bands at 4 k-points): 20 s on 4 vCPUs (AMD EPYC).", "Our DFT code, r²SCAN DFPT Γ-point phonons, permittivity and Born charges with their ground state (12 atoms, 72 k-points, 6×6×6 k-mesh for the density and further k-points of its own for the field's response): 2.7 min on 16 vCPUs (AMD EPYC).", "pydefect, finite-size charge corrections, 143 runs: 2 to 4 s each on 4 vCPUs, summing to 5.5 min.", "Its runs, timed or not, include those on the perfect crystal, and any on an element, but not those behind its hull of competing phases."]}}